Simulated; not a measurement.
{"formula": "LiN3·H2O", "space_group": "P6_3/mcm", "property": "electronic permittivity and Born charges", "method": {"name": "HSE06 perturbation theory, with the ions held, on the structure from r²SCAN", "program": "dft", "known_error": "In our tests of HSE06 on 19 crystals without moments, the electronic permittivity was typically 2% from the measured one, and at worst 35% too low, but no tested crystal was molecular or hydrogen-bonded."}, "notes": ["The indices and the reflectance, at normal incidence, hold well below the gap and above the vibrations, and the polarisability is by Clausius and Mossotti's relation. A single permittivity is a mean over directions, and the single index and the reflectance follow from the mean electronic permittivity. The principal indices are listed lowest first, and the birefringence is their spread.", "Tensors have x along a and y in the plane of a and b, and a Born tensor is that of the atom at its site's listed position, with a row for each direction of the field. An element's sites are numbered in the structure's order.", "The remaining notes are on the crystal's structure and ground state.", "r²SCAN makes azides too stable beside N₂. So an azide can seem stable though the real one would release energy by giving off N₂.", "The gap in r²SCAN is typically 20 to 30% too narrow, by our tests."], "caution": "Some of these results are doubtful; see the notes after them.", "values": {"electronic_permittivity": 2.52, "refractive_index": 1.59, "principal_refractive_indices": [1.418, 1.667, 1.667], "birefringence": 0.249, "reflectance_below_the_gap": 0.052, "electronic_polarisability_Å3_per_formula_unit": 5.36, "electronic_permittivity_tensor": [[2.78, 0, 0], [0, 2.78, 0], [0, 0, 2.01]], "born_charges_e": [{"site": "Li1", "mean": 0.95, "tensor": [[0.87, 0, 0], [0, 0.87, 0], [0, 0, 1.11]]}, {"site": "Li2", "mean": 1.46, "tensor": [[1.63, 0, 0], [0, 1.63, 0], [0, 0, 1.12]]}, {"site": "O", "mean": -0.95, "tensor": [[-0.62, 0, 0], [0, -1.3, 0], [0, 0, -0.92]]}, {"site": "N1", "mean": 1.27, "tensor": [[-0.08, 0, 0], [0, 3.87, 0], [0, 0, 0.02]]}, {"site": "N2", "mean": -1.34, "tensor": [[-2.23, -0.97, 0], [-0.83, -1.28, 0], [0, 0, -0.51]]}, {"site": "H", "mean": 0.53, "tensor": [[0.68, 0.48, 0], [0.19, 0.51, 0], [0, 0, 0.4]]}]}, "structure": {"cell": {"a": 9.173, "c": 5.496}, "sites": [["Li", "2b", 0, 0, 0], ["Li", "4d", "1/3", "2/3", 0], ["O", "6g", 0.1782, 0, 0.25], ["N", "6g", 0.5952, 0, 0.25], ["N", "12j", 0.1475, 0.671, 0.25], ["H", "12j", 0.0987, 0.2908, 0.25]], "relaxed_in": "r²SCAN", "starting_structure": "a measured one from the Crystallography Open Database"}, "ground_state": {"method": "r²SCAN", "program": "dft", "energy_above_hull_meV_per_atom": 230, "magnetic_order": "none"}, "notes_on_the_results": {"notes": ["The structure's stability wasn't tested in HSE06. In r²SCAN a vibration at Γ is imaginary, at 47i cm⁻¹."]}, "run_times": {"this_property": ["HSE06 single point (42 atoms, 12 k-points): 9 s on 16 vCPUs (AMD EPYC).", "HSE06 DFPT permittivity and Born charges with their ground state (42 atoms, 12 k-points, further k-points of its own for the field's response): 36 s on 16 vCPUs (AMD EPYC).", "Together these used 12 vCPU-minutes."]}}